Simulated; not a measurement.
{"step": "CoCl2* → CoCl* + Cl*", "face": "CoSi₂(111)", "about": "Part of a network of reactions for the thermal atomic layer deposition of CoSi2 on itself. The slab was cut from the crystal at rev-vdW-DF2's lattice (a = 5.349 Å), and is 10.7 Å thick, with its lowest 50% of atoms held and Si outermost. In rev-vdW-DF2 it had the lowest surface energy of 18 endings of 9 low-index faces that aren't polar, each in its smallest cell, at chemical potentials midway between those of the film's equilibria with its two neighbouring solids. In rev-vdW-DF2's tests of this slab with Cl, CO and an adatom, a finer k-mesh than the energies' moved an energy of adsorption by up to 0.02 eV (1.6%), a wider cell (where the site was the same) by 0.01 eV (1.2%), and more held layers by 0.09 eV (7.5%), where the percentages are of those energies' mean size.", "method": "Plane-wave PAW DFT in our DFT code. rev-vdW-DF2 made the structures and vibrations, from starts that learned potentials proposed, and r²SCAN+rVV10, optB88-vdW and RPBE are single points on those structures. optB88-vdW is close kin to rev-vdW-DF2, so their agreement shows little, and RPBE has no dispersion, so it binds large fragments too weakly. A star marks what is adsorbed. Each fragment is alone in its cell on a clean face, where a film that grows is crowded and rough. Energies are electronic, with no zero-point energy unless they say so. The slab is Co36Si72, with its lowest 54 atoms held, in a cell of 1.12 nm² by 25 Å, with a dipole correction. Its k-mesh is 2×2 shifted for structures and 3×3 shifted for energies, which are extrapolated from a Gaussian smearing of 0.2 eV. Each energy had a search for lower electronic states. rev-vdW-DF2's also tested for a magnet, and the other methods have spin only where it found one. Wavenumbers are with the slab held still, so by the reduced mass the stretch of a bond to one of its atoms is too low, by up to about half where that atom is much the lighter. Reactants and products are each at their lowest found, and apart, from runs that aren't among those timed here. For a metal complex that any cycle doses, a whole silane, H2, O2, O3 and N2O, that is only among the forms in which it lands from the gas. Free molecules and solids were relaxed in rev-vdW-DF2 too, in cells and meshes of their own, and each method has one cutoff for them and the slab. Atoms count as bonded within 1.22 times the sum of their covalent radii plus 0.1 Å, and hollows of different stacking aren't told apart.", "search": "The learned potential PET-MAD began 18 scans and 40 guesses with the bonds half made, and refined the lowest, which it also tried at 24 other places. Another learned potential climbed from 32 copies of the lowest tops. DFT tried 2 of the lowest paths, and a lower one may exist. Moves between sites and conformers are taken to be faster than the step. One calculator jumped between all these structures, which is the likely cause of any warning on its trajectory's energy.", "known_errors": ["Against 15 barriers of small molecules on Ru, Rh, Ir and NiAl, derived from measurements (three are those of functionals that match molecular beams, one of them RPBE), the mean absolute error was 0.41 eV (46% of the mean size) in rev-vdW-DF2, 0.50 (55%) in r²SCAN+rVV10, 0.35 (39%) in optB88-vdW and 0.16 (18%) in RPBE. On average rev-vdW-DF2 put the 7 from the gas 0.56 eV (77%) too low, the 5 splittings on the surface 0.29 eV (31%) too low and the 3 recombinations 0.28 eV (22%) too high. In rev-vdW-DF2, 29 differences between them of over 0.2 eV (0.87 on average) were 58% off, and 86% had the right sign. So rev-vdW-DF2 missed our pass mark (0.2 eV and 25%, with differences under 50% off and 85% right in sign). RPBE met it. Trends between faces are barely tested. No measured case had a halogen, a precursor or a large ligand, or was on Mo or a silicide.", "In all 26 whole reactions that were checked against tabulated enthalpies (of metal halides, carbonyls and RuO₄), all four methods put the way from the gaseous precursor to the film too far uphill, by a mean 1.6 to 1.9 eV a molecule (47% to 57% of the mean size). Their spread doesn't show this error, and how it's shared among the steps is unknown.", "A random 162 steps were searched again on PET-MAD alone, about three times as hard and from another seed. In rev-vdW-DF2 its top was over 0.1 eV lower (about 14% of a typical barrier) in 24, and that much higher in 11. Only 10 of the lower ones were converged saddles that lead to the products, and those were at most 0.5 eV lower.", "As a test of the program alone, VASP made r²SCAN+rVV10 single points on the same structures for 1099 steps of smaller fragments without spin. Its barriers differed from our DFT code's by a mean 0.004 eV (0.6% of their mean size), and by at most 0.03."], "outcome": "The top is a saddle that was converged on DFT's forces, with a negative curvature along its mode. DFT relaxations from its two sides gave the structures before and after it. Those could stop at 0.05 eV/Å, so either may be a shelf and no true minimum.", "top_above_the_reactants_eV": {"rev-vdW-DF2": 0.24, "r²SCAN+rVV10": 0.3, "optB88-vdW": 0.26, "RPBE": 0.31, "range": "0.07 eV, 25% of their mean size (0.06 eV without RPBE)"}, "top_above_the_free_molecule_eV": {"rev-vdW-DF2": -3.31, "r²SCAN+rVV10": -2.69, "optB88-vdW": -3.11, "RPBE": -2.06, "range": "1.25 eV, 45% of their mean size (0.62 eV without RPBE)", "signs": "agree"}, "reaction_energy_eV": {"rev-vdW-DF2": -0.06, "r²SCAN+rVV10": -0.07, "optB88-vdW": -0.04, "RPBE": -0.05, "range": "0.03 eV, of values near zero (0.03 eV without RPBE)", "signs": "agree"}, "rates": {"about": "By transition-state theory, at kT/h over the highest in free energy of the top and the two sides, with no tunnelling, diffusion or count of equivalent paths. Where two fragments meet, a constant is per site, and is to be multiplied by both coverages. The adsorbate's atoms vibrate harmonically on a rigid slab, with imaginary modes and those under 50 cm⁻¹ raised to that, which understates the entropy of what is loosely bound.", "°C": [200, 300, 400], "forward": {"rev-vdW-DF2_zero_point_change_to_the_top_eV": -0.01, "rev-vdW-DF2_prefactor_over_the_top_at_300_°C_per_s": "4.0e+12", "log10_rate_constant_per_s": {"rev-vdW-DF2": [10.2, 10.6, 10.9], "r²SCAN+rVV10": [9.5, 10.1, 10.4], "optB88-vdW": [10.0, 10.5, 10.8], "RPBE": [9.4, 10.0, 10.4], "range": [0.8, 0.6, 0.5], "range_without_RPBE": [0.7, 0.5, 0.5]}}, "backward": {"rev-vdW-DF2_zero_point_change_to_the_top_eV": -0.01, "rev-vdW-DF2_prefactor_over_the_top_at_300_°C_per_s": "5.0e+12", "log10_rate_constant_per_s": {"rev-vdW-DF2": [9.7, 10.2, 10.6], "r²SCAN+rVV10": [8.8, 9.5, 10.0], "optB88-vdW": [9.6, 10.2, 10.6], "RPBE": [8.9, 9.6, 10.1], "range": [0.9, 0.7, 0.6], "range_without_RPBE": [0.9, 0.7, 0.6]}}, "from_the_gas": {"about": "Of an ideal gas that is trapped at every collision, and then either leaves or takes this step, on 15 sites a nm².", "collisions_per_site_and_s_at_10_Pa": [7100.0, 6400.0, 5900.0], "log10_chance_per_collision": {"rev-vdW-DF2": [0.0, 0.0, 0.0], "r²SCAN+rVV10": [0.0, 0.0, 0.0], "optB88-vdW": [0.0, 0.0, 0.0], "RPBE": [0.0, 0.0, 0.0], "range": [0.0, 0.0, 0.0], "range_without_RPBE": [0.0, 0.0, 0.0]}}}, "in_rev-vdW-DF2": {"apart": {"CoCl2*": "Co to 3 Co and 4 Si; Cl to 1 Si (×2)", "CoCl*": "Co to 3 Co and 4 Si; Cl to 1 Si", "Cl*": "Cl to 1 Co and 1 Si"}, "along_the_path": {"before": {"eV_against_the_top_on_the_structures_mesh": -0.05, "parting_Co1–Cl2_Å": 2.35, "bonded": "Co to 3 Co and 4 Si; Cl to 1 Co; Cl to 1 Si"}, "top": {"eV_against_the_top_on_the_structures_mesh": 0.0, "parting_Co1–Cl2_Å": 2.66, "bonded": "Co to 3 Co and 4 Si; Cl to 1 Co and 1 Si; Cl to 1 Si"}, "after": {"eV_against_the_top_on_the_structures_mesh": -0.15, "parting_Co1–Cl2_Å": 3.38, "bonded": "Co to 3 Co and 4 Si; Cl to 1 Co and 1 Si; Cl to 1 Si"}}, "at_the_top": {"bonds_to_the_slab_Å": {"Co1–Si(s)": [2.28, 2.35, 2.35, 2.37], "Co1–Co(s)": [2.45, 2.62, 2.62], "Cl2–Co(s)": [2.35], "Cl2–Si(s)": [2.63], "Cl3–Si(s)": [2.28]}, "own_bonds_Å": {"Co1–Cl3": 2.29}, "bader_charge_e": -1.06, "bader_charges_e": {"Co1": 0.04, "Cl2": -0.5, "Cl3": -0.6}, "work_function_eV": {"clean": 5.15, "with_it": 5.25}, "d_band_centre_of_the_bonded_atoms_when_clean_eV": -1.26, "largest_move_of_a_slab_atom_Å": 0.18, "wavenumbers_cm-1": "98i 70 75 118 170 186 197 217 305", "structure_Å": "Co1 0.00 0.00 0.74; Cl2 -0.01 2.46 1.77; Cl3 0.00 -1.62 2.35; Si(s) 0.00 -0.05 -1.54; Co(s) -1.85 -1.17 -0.69; Co(s) 1.86 -1.17 -0.69; Co(s) 0.00 2.09 -0.54; Si(s) 0.00 -2.30 0.17; Si(s) -2.03 0.96 0.08; Si(s) 2.03 0.96 0.07; Si(s) 0.00 4.40 0.00"}}, "run_times": ["a search for a fragment's poses with the learned potential PET-MAD (111 atoms): 1,272 s on 16 vCPUs (AMD EPYC).", "a search for a step's saddles with the learned potential PET-MAD (111 atoms): 918 s on 16 vCPUs (AMD EPYC).", "rev-vdW-DF2 search for a saddle and its ends in our DFT code, with the learned potential PET-MAD choosing the steps (111 atoms): 1,438 s on 16 vCPUs (AMD EPYC).", "rev-vdW-DF2 relaxation of a slab in our DFT code (108 atoms): 32 s on 16 vCPUs (AMD EPYC).", "rev-vdW-DF2 single point on a slab in our DFT code, with a search for lower electronic states, 2 runs (108 atoms): 21 to 331 s each on 16 vCPUs (AMD EPYC).", "r²SCAN+rVV10 single point on a slab in our DFT code, with a search for lower electronic states, 2 runs (108 to 111 atoms): 135 to 217 s each on 16 vCPUs (AMD EPYC).", "optB88-vdW single point on a slab in our DFT code, with a search for lower electronic states, 2 runs (108 to 111 atoms): 38 to 70 s each on 16 vCPUs (AMD EPYC).", "RPBE single point on a slab in our DFT code, with a search for lower electronic states, 2 runs (108 to 111 atoms): 31 to 60 s each on 16 vCPUs (AMD EPYC).", "searches for saddles and their ends with a learned potential, and not DFT (111 atoms): 21 s on one shared H100.", "rev-vdW-DF2 single point on a slab in our DFT code, with a search for lower electronic states (111 atoms): 249 s on 32 vCPUs (AMD EPYC).", "rev-vdW-DF2 force constants of an adsorbate by finite differences in our DFT code (111 atoms): 624 s on 16 vCPUs (AMD EPYC)."]}